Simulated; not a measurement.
{"film": "amorphous In–Ga–Zn oxide (In:Ga:Zn = 4:1:1)", "defect": "none", "method": "Plane-wave PAW DFT in VASP 6.6.1, with the potentials In_d, Ga_d_GW, Zn, O and H, at 450 eV, in a periodic amorphous cell of about 72 metal atoms, made self-consistent at the one k-point (¼, ¼, ¼). Each run begins with a rough one in PBEsol, which in a charged cell gives a BRMIX warning, as it starts from neutral atoms. Every run is a single point at a structure that r²SCAN relaxed in our DFT code, in a cell that a learned potential had quenched. r²SCAN and LAK are meta-GGAs, and HSE06 is a screened hybrid. A quadrupole coupling, as NMR sees it, is C_Q = eQV_zz/h, where V_zz is the largest principal value in size of the electric field gradient at the nucleus, with the atoms at rest and no spin. η is that tensor's asymmetry, from 0 to 1, and near 1 the sign of C_Q means little. Q is 2.85783 for ²H, −25.58 for ¹⁷O, 772 for ¹¹⁵In, 107 for ⁷¹Ga and 122 for ⁶⁷Zn, in mb (Pyykkö, Mol. Phys. 116, 1328, 2018), the last good to 8%. The cores are frozen, so their polarisation is left out. Semicore r²SCAN frees the s and p shells under the metals' d shells, with their _sv_GW potentials at 520 eV. In, Ga and Zn count as bonded to O within 2.65, 2.35 and 2.5 Å, and to H within 2.45, 2.2 and 2.25, and H to O within 1.3.", "film's_making": "The film is modelled by 7 cubic, periodic and stoichiometric cells of 174 atoms, with no surface and no hydrogen of their own. A learned potential cooled each from a melt, at 10 K/ps from 1,900 to 700 K, at no pressure. 1 more of this film's cells was dropped for beginning to crystallise. r²SCAN relaxed the cells to zero pressure, though a cube keeps a shear stress of about 1 GPa, and aged them: it put a vacancy (neutral, and +2) or a proton at each O, or a hydride beside each metal atom, relaxed, undid that and relaxed again, and kept any form that was over 0.04 eV lower with no O–O or metal–metal bond. A wider search can still find lower ones. A sputtered or ALD film isn't made so, and its structure may differ.", "known_errors": "Against PySCF's r²SCAN with all electrons in 11 small molecules, the gradients at In, Ga and Zn were on average 10 to 12% too small with the usual potentials, and 2 to 4% with semicore ones, which free the next s and p shells. With either they were about 4% too small at O, and 3% too large at H. In four cells of amorphous InGaZnO₄, semicore potentials raised In's by 10%, Ga's by 9% and Zn's by 4%. No value here is corrected for that. In five defects' cells with the usual potentials, a cutoff of 600 eV or four k-points moved an element's in r²SCAN by under 1% on average. No larger cell was tried, and no second code has repeated a film.", "lab_check": "Against seven measured couplings of Zn, Ga and O in crystalline oxides and hydroxides, r²SCAN's median miss was 20%, which misses our bar of 15%, LAK's 20% and HSE06's 18%. r²SCAN's were 20 to 26% too small at three Ga, 43% at the one Zn, and up to 17% too large at three O. With semicore potentials, which we tried afterwards, its median miss was 18%. We found none at In or H, or in a film.", "series": "Quadrupole couplings: perfect cells of amorphous In–Ga–Zn oxide (In:Ga:Zn = 4:1:1)", "cell": {"name": "cell 7", "atoms": "In48 Ga12 Zn12 O102", "side_Å": 13.24, "film's_density_g/cm³": 6.37}, "¹¹⁵In": {"columns": "the atom (and its neighbours), its shortest and longest bonds in Å, C_Q in MHz in r²SCAN, LAK, HSE06 and semicore r²SCAN, and η in r²SCAN", "rows": ["0 (6 O) 2.12 2.29 -183 -181 -191 -195 0.63", "1 (6 O) 2.10 2.21 -102 -101 -108 -96 0.57", "2 (6 O) 2.13 2.53 169 168 179 186 0.73", "3 (6 O) 2.08 2.30 136 134 144 143 0.16", "4 (4 O) 2.01 2.10 210 207 220 218 0.89", "5 (4 O) 2.05 2.11 -217 -215 -231 -242 0.35", "6 (6 O) 2.07 2.32 132 131 139 148 0.26", "7 (5 O) 2.03 2.53 248 247 263 264 0.60", "8 (4 O) 2.03 2.13 -242 -239 -254 -262 0.85", "9 (5 O) 2.06 2.20 360 356 379 392 0.34", "10 (6 O) 2.13 2.35 -123 -121 -128 -120 0.56", "11 (6 O) 2.08 2.61 264 262 278 288 0.50", "12 (5 O) 2.12 2.22 121 118 127 134 0.73", "13 (6 O) 2.14 2.48 181 178 191 208 0.72", "14 (6 O) 2.07 2.27 -225 -224 -238 -230 0.79", "15 (6 O) 2.07 2.48 -247 -245 -259 -272 0.88", "16 (6 O) 2.09 2.26 139 137 147 140 0.60", "17 (6 O) 2.07 2.49 217 214 229 234 0.26", "18 (6 O) 2.12 2.41 136 136 144 145 0.52", "19 (5 O) 2.08 2.22 -163 -161 -173 -177 0.74", "20 (6 O) 2.08 2.62 -253 -250 -267 -276 0.48", "21 (6 O) 2.15 2.25 168 165 177 176 0.84", "22 (5 O) 2.06 2.28 -80 -78 -84 -81 0.52", "23 (6 O) 2.10 2.28 -247 -246 -259 -261 0.67", "24 (5 O) 2.05 2.23 298 294 312 325 0.22", "25 (6 O) 2.07 2.51 93 93 98 108 0.95", "26 (5 O) 2.05 2.24 110 109 119 -123 0.87", "27 (6 O) 2.11 2.32 138 137 147 146 0.46", "28 (6 O) 2.06 2.39 139 137 146 153 0.96", "29 (4 O) 2.03 2.10 201 199 214 215 0.64", "30 (5 O) 2.06 2.33 -200 -199 -209 -219 0.77", "31 (4 O) 2.00 2.10 201 200 212 223 0.62", "32 (6 O) 2.08 2.45 -212 -212 -226 -234 0.28", "33 (5 O) 2.05 2.26 -184 -182 -196 -209 0.61", "34 (5 O) 2.06 2.23 188 186 199 213 0.86", "35 (4 O) 2.06 2.09 -164 -164 -176 -184 0.87", "36 (6 O) 2.11 2.54 177 175 185 184 0.68", "37 (5 O) 2.07 2.33 81 79 84 91 0.24", "38 (6 O) 2.13 2.30 142 140 151 154 0.71", "39 (5 O) 2.04 2.54 171 171 182 173 0.66", "40 (7 O) 2.07 2.55 -225 -224 -238 -235 0.37", "41 (5 O) 2.04 2.19 166 163 174 176 0.70", "42 (6 O) 2.08 2.31 -223 -222 -235 -237 0.59", "43 (6 O) 2.11 2.47 170 169 180 193 0.77", "44 (6 O) 2.08 2.54 204 202 214 231 0.76", "45 (6 O) 2.06 2.44 170 169 179 175 0.98", "46 (5 O) 2.01 2.19 291 286 306 327 0.87", "47 (5 O) 2.07 2.26 -138 -135 -146 -158 0.25"], "mean_size_of_C_Q_MHz": {"all": {"r²SCAN": 184, "LAK": 182, "HSE06": 195, "semicore r²SCAN": 199}, "the 6 with 4 O": {"r²SCAN": 206, "LAK": 204, "HSE06": 218, "semicore r²SCAN": 224}, "the 15 with 5 O": {"r²SCAN": 186, "LAK": 184, "HSE06": 197, "semicore r²SCAN": 204}, "the 26 with 6 O": {"r²SCAN": 177, "LAK": 175, "HSE06": 186, "semicore r²SCAN": 190}}}, "⁷¹Ga": {"columns": "the atom (and its neighbours), its shortest and longest bonds in Å, C_Q in MHz in r²SCAN, LAK, HSE06 and semicore r²SCAN, and η in r²SCAN", "rows": ["48 (5 O) 1.86 1.98 10.6 10.7 10.8 12.2 0.61", "49 (4 O) 1.82 1.89 11.8 11.8 12.2 13.5 0.65", "50 (4 O) 1.83 1.86 6.8 6.8 7.0 7.3 0.80", "51 (4 O) 1.84 1.88 12.3 12.3 12.7 13.0 0.76", "52 (4 O) 1.82 1.89 13.2 13.1 13.5 14.9 0.44", "53 (4 O) 1.82 1.96 -19.8 -19.8 -20.8 -21.7 0.97", "54 (4 O) 1.84 1.87 -17.9 -17.8 -18.7 -19.8 0.66", "55 (4 O) 1.83 1.88 11.5 11.5 12.0 12.7 0.29", "56 (5 O) 1.86 2.09 -24.9 -25.1 -26.0 27.6 1.00", "57 (5 O) 1.83 2.14 -15.1 -15.2 -15.6 -16.2 0.29", "58 (4 O) 1.82 1.88 11.4 11.5 11.8 12.2 0.31", "59 (4 O) 1.79 1.96 -33.1 -33.2 -34.6 -35.8 0.56"], "mean_size_of_C_Q_MHz": {"all": {"r²SCAN": 15.7, "LAK": 15.7, "HSE06": 16.3, "semicore r²SCAN": 17.2}, "the 9 with 4 O": {"r²SCAN": 15.3, "LAK": 15.3, "HSE06": 15.9, "semicore r²SCAN": 16.8}, "the 3 with 5 O": {"r²SCAN": 16.9, "LAK": 17.0, "HSE06": 17.5, "semicore r²SCAN": 18.7}}}, "⁶⁷Zn": {"columns": "the atom (and its neighbours), its shortest and longest bonds in Å, C_Q in MHz in r²SCAN, LAK, HSE06 and semicore r²SCAN, and η in r²SCAN", "rows": ["60 (4 O) 1.85 2.03 -26.7 -27.0 -28.3 -27.8 0.33", "61 (4 O) 1.89 2.06 23.7 24.1 23.9 23.8 0.23", "62 (5 O) 2.03 2.15 -18.3 -18.7 -18.8 -19.0 0.43", "63 (4 O) 1.92 2.07 19.6 19.8 20.2 19.7 0.75", "64 (4 O) 1.86 2.06 -23.2 -23.3 -24.0 -22.6 0.79", "65 (4 O) 1.88 2.04 26.3 26.7 26.8 27.2 0.88", "66 (4 O) 1.88 2.05 21.5 21.8 21.9 21.8 0.39", "67 (3 O) 1.88 1.98 46.0 46.9 46.7 48.4 0.36", "68 (4 O) 1.94 2.05 15.1 15.6 15.5 15.9 0.44", "69 (4 O) 1.93 1.99 -15.2 -15.4 -15.8 -16.1 0.93", "70 (5 O) 1.97 2.27 -16.3 -16.7 -16.9 -17.7 0.45", "71 (5 O) 2.00 2.13 -11.0 -11.2 -11.1 -11.8 0.85"], "mean_size_of_C_Q_MHz": {"all": {"r²SCAN": 21.9, "LAK": 22.3, "HSE06": 22.5, "semicore r²SCAN": 22.7}, "the 8 with 4 O": {"r²SCAN": 21.4, "LAK": 21.7, "HSE06": 22.0, "semicore r²SCAN": 21.9}, "the 3 with 5 O": {"r²SCAN": 15.2, "LAK": 15.6, "HSE06": 15.6, "semicore r²SCAN": 16.2}}}, "¹⁷O": {"columns": "the atom (and its neighbours), its shortest and longest bonds in Å, C_Q in MHz in r²SCAN, LAK, HSE06 and semicore r²SCAN, and η in r²SCAN", "rows": ["72 (In4) 2.09 2.15 1.65 1.54 1.71 1.65 0.89", "73 (In3) 2.04 2.22 5.07 4.65 5.40 5.06 0.38", "74 (In2Zn2) 2.02 2.26 3.07 2.92 3.18 3.06 0.28", "75 (In3Zn) 1.93 2.48 3.28 3.13 3.42 3.25 0.43", "76 (In2Zn2) 2.07 2.15 -1.98 -1.84 -2.11 -1.96 0.49", "77 (In3Zn) 2.05 2.32 -1.56 -1.41 -1.66 -1.57 0.67", "78 (In2Ga) 1.82 2.22 4.69 4.36 4.94 4.69 0.39", "79 (In3) 2.08 2.12 5.63 5.18 5.93 5.61 0.29", "80 (In3Zn) 2.04 2.19 -2.10 -1.96 -2.21 -2.10 0.45", "81 (In4) 2.08 2.47 -2.48 -2.28 -2.64 -2.46 0.72", "82 (In2Ga2) 1.89 2.61 4.58 4.23 4.79 4.59 0.56", "83 (In2Zn) 2.06 2.20 -3.14 -2.99 -3.35 -3.14 0.86", "84 (In3) 2.07 2.14 4.12 3.70 4.47 4.11 0.68", "85 (In4) 2.11 2.53 2.72 2.57 2.82 2.70 0.29", "86 (In2Zn) 1.98 2.11 5.40 5.10 5.63 5.37 0.28", "87 (In2Zn) 1.93 2.12 3.69 3.42 3.89 3.68 0.21", "88 (In4) 2.23 2.31 -1.97 -1.85 -2.10 -1.97 0.59", "89 (InGaZn) 1.82 2.10 5.56 5.13 5.82 5.55 0.50", "90 (In3Zn) 2.04 2.27 1.96 1.83 2.15 1.97 0.11", "91 (In2GaZn) 1.86 2.54 3.03 2.92 3.07 3.04 0.73", "92 (In2Ga) 1.84 2.14 5.30 4.92 5.59 5.29 0.40", "93 (In3Ga) 1.87 2.45 3.22 3.02 3.34 3.22 0.87", "94 (In2GaZn) 1.83 2.62 -3.89 -3.78 -4.00 -3.90 0.98", "95 (In3) 2.08 2.08 5.64 5.22 5.94 5.63 0.13", "96 (In3) 2.05 2.22 5.68 5.30 6.01 5.68 0.60", "97 (In2Ga) 1.85 2.17 5.21 4.79 5.48 5.21 0.63", "98 (In3) 2.01 2.29 5.35 4.96 5.65 5.35 0.84", "99 (InZn3) 1.92 2.12 3.47 3.27 3.60 3.46 0.66", "100 (In3Zn) 2.11 2.18 -1.59 -1.45 -1.76 -1.60 0.33", "101 (InGa3) 1.91 2.16 -3.04 -2.99 -3.10 -3.05 0.57", "102 (InGaZn2) 1.90 2.14 2.94 2.74 3.11 2.94 0.47", "103 (In2Ga) 1.82 2.14 4.61 4.30 4.82 4.62 0.43", "104 (In2GaZn) 1.97 2.26 2.98 2.86 3.11 2.98 0.46", "105 (In2GaZn) 1.86 2.19 2.81 2.72 2.92 2.81 0.53", "106 (In3) 2.08 2.13 5.86 5.37 6.20 5.86 0.83", "107 (In3) 2.00 2.15 3.91 3.46 4.21 3.91 0.48", "108 (In4) 2.05 2.53 -3.13 -2.98 -3.28 -3.12 0.46", "109 (In2Ga) 1.79 2.20 3.83 3.71 3.91 3.83 0.39", "110 (In3) 2.07 2.11 3.56 3.23 3.80 3.56 0.37", "111 (Ga2Zn) 1.85 1.86 4.90 4.51 5.11 4.91 0.69", "112 (In4) 2.15 2.30 -2.54 -2.40 -2.66 -2.54 0.63", "113 (In3) 2.04 2.13 4.99 4.57 5.28 4.99 0.14", "114 (In3Zn) 2.11 2.21 2.58 2.35 2.76 2.57 0.82", "115 (In4) 2.15 2.28 -2.67 -2.50 -2.82 -2.65 0.26", "116 (In2GaZn) 1.94 2.22 2.84 -2.71 2.98 2.84 0.98", "117 (In3) 2.05 2.14 4.66 -4.21 4.98 4.65 0.94", "118 (In3) 2.03 2.13 5.30 4.84 5.63 5.29 0.50", "119 (In3) 2.23 2.23 3.34 3.15 3.52 3.33 0.86", "120 (In3Ga) 1.86 2.44 -2.59 -2.40 -2.73 -2.59 0.87", "121 (InGa2Zn) 1.88 2.27 -3.11 -3.00 -3.21 -3.12 0.20", "122 (In3) 2.03 2.13 5.85 5.33 6.17 5.83 0.22", "123 (In3) 2.08 2.33 -2.46 -2.20 -2.69 -2.47 0.58", "124 (In3Zn) 2.06 2.29 -2.58 -2.33 -2.80 -2.57 0.91", "125 (In4) 2.07 2.37 3.02 2.76 3.19 3.01 0.74", "126 (In2Ga) 1.84 2.13 5.43 5.05 5.68 5.43 0.60", "127 (InGaZn) 1.83 2.06 5.22 4.88 5.42 5.22 0.41", "128 (In2GaZn) 1.88 2.20 -1.91 -1.86 -2.02 -1.91 0.29", "129 (In4) 2.08 2.21 -1.97 -1.84 -2.10 -1.95 0.87", "130 (In4) 2.01 2.55 3.73 3.43 3.91 3.72 0.20", "131 (In3) 2.03 2.11 4.69 4.25 5.00 4.69 0.31", "132 (In4) 2.10 2.22 -2.11 -1.94 -2.24 -2.11 0.95", "133 (In2Ga) 1.85 2.49 4.18 3.79 4.47 4.18 0.37", "134 (In2Ga) 1.83 2.19 3.73 3.31 4.02 3.73 0.78", "135 (InGaZn) 1.88 2.12 3.37 3.19 3.49 3.35 0.25", "136 (In4) 2.16 2.24 1.60 1.50 1.67 1.59 0.91", "137 (In4) 2.07 2.41 2.50 2.22 2.74 2.51 0.56", "138 (In2Ga) 1.79 2.14 5.39 4.93 5.65 5.40 0.34", "139 (In4) 2.10 2.25 -2.24 -2.09 -2.38 -2.23 0.83", "140 (In3Ga) 1.87 2.54 -2.70 -2.52 -2.81 -2.69 0.70", "141 (In3Zn) 2.06 2.24 -2.89 -2.73 -3.09 -2.88 0.42", "142 (In2GaZn) 1.92 2.25 -2.37 -2.28 -2.47 -2.36 0.27", "143 (In2Ga) 1.85 2.13 5.10 4.71 5.36 5.11 0.29", "144 (InGaZn) 1.83 2.09 4.62 4.33 4.80 4.61 0.62", "145 (InGa3) 1.85 2.54 -3.24 -3.11 3.33 -3.25 0.99", "146 (In3Zn) 1.88 2.24 -1.12 -1.05 -1.16 -1.11 0.44", "147 (InGaZn2) 1.88 2.39 2.50 2.40 2.56 2.50 0.58", "148 (InGaZn) 1.83 2.12 2.97 2.72 3.15 2.96 0.83", "149 (In4) 2.05 2.51 2.65 2.42 2.85 2.64 0.80", "150 (In2GaZn) 1.89 2.23 -1.84 -1.77 -1.89 -1.84 0.24", "151 (In2Zn) 1.97 2.13 5.35 4.93 5.65 5.34 0.42", "152 (In4) 2.05 2.39 2.01 1.91 2.11 1.99 0.74", "153 (InGaZn) 1.86 2.07 4.90 4.59 5.10 4.89 0.07", "154 (In2Ga) 1.86 2.17 5.73 5.24 6.03 5.72 0.20", "155 (In2GaZn) 1.94 2.30 2.94 2.70 3.15 2.92 0.51", "156 (In3) 2.11 2.15 5.68 5.25 6.00 5.67 0.26", "157 (In2Ga) 1.84 2.09 5.60 5.09 5.92 5.60 0.12", "158 (In2Zn) 1.93 2.10 4.71 4.38 4.94 4.71 0.69", "159 (In4) 2.12 2.28 1.95 1.68 2.14 1.94 0.66", "160 (In2Zn) 1.85 2.23 4.12 3.87 4.29 4.11 0.26", "161 (In2Ga2) 1.84 2.48 -3.80 -3.64 -3.89 -3.81 0.50", "162 (In4) 2.14 2.28 -2.29 -2.15 -2.40 -2.26 0.86", "163 (In2GaZn) 1.86 2.39 3.52 3.34 3.69 3.52 0.78", "164 (In2GaZn) 1.83 2.33 -3.11 -2.90 -3.28 -3.13 0.50", "165 (In3Zn) 2.08 2.43 -3.97 -3.81 -4.11 -3.95 0.71", "166 (InZn2) 1.88 2.07 5.30 4.87 5.53 5.30 0.07", "167 (In4) 2.15 2.25 2.65 2.60 2.70 2.63 0.67", "168 (In3Ga) 1.88 2.32 -3.22 -3.08 -3.31 -3.23 0.42", "169 (In4) 2.13 2.32 2.28 2.18 2.34 2.27 0.70", "170 (In4) 2.09 2.27 -1.55 -1.42 -1.68 -1.53 0.69", "171 (InGaZn) 1.82 2.23 5.95 5.52 6.19 5.95 0.67", "172 (In2Ga) 1.86 2.12 4.10 3.77 4.35 4.09 0.59", "173 (In3Zn) 1.94 2.20 -2.78 -2.71 -2.90 -2.77 0.63"], "mean_size_of_C_Q_MHz": {"all": {"r²SCAN": 3.58, "LAK": 3.33, "HSE06": 3.76, "semicore r²SCAN": 3.57}, "the 45 with 3 metals": {"r²SCAN": 4.75, "LAK": 4.38, "HSE06": 5.01, "semicore r²SCAN": 4.75}, "the 57 with 4 metals": {"r²SCAN": 2.65, "LAK": 2.49, "HSE06": 2.77, "semicore r²SCAN": 2.64}}}, "run_times": ["r²SCAN ground state, with core levels and field gradients, in VASP (174 atoms): 529 s on 16 vCPUs (Intel Xeon).", "LAK ground state, with core levels and field gradients, in VASP (174 atoms): 1,015 s on 16 vCPUs (AMD EPYC).", "HSE06 ground state, with core levels and field gradients, in VASP (174 atoms): 3,124 s on 16 vCPUs (Intel Xeon).", "semicore r²SCAN ground state, with core levels and field gradients, in VASP (174 atoms): 2,975 s on 16 vCPUs (Intel Xeon)."]}